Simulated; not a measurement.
{"formula": "VCo5Al4", "space_group": "P4/mmm", "property": "plasma frequency and Fermi velocity", "method": {"name": "r²SCAN", "program": "The DFT code and BoltzTraP2 26.3.1", "known_error": "In our tests on 28 metals, its plasma frequencies missed the measured ones by 13% in the median and were mostly too high, most of all in the magnets Fe and FeSn, at 1.7 and 2.6 times the measured."}, "notes": ["BoltzTraP2 interpolated the bands from 2898 irreducible k-points. The sums over the Fermi surface are at 300 K, without spin–orbit coupling, averaged over magnetic domains. The plasma frequency is Drude's, unscreened. All electrons are taken to have one mean free path λ, which isn't calculated. Correlations that make electrons heavier are left out.", "These are the figures of the magnetic order that is given, and can change much with that order.", "The remaining notes are on the crystal's structure and ground state.", "r²SCAN puts the magnetic metals Cr, Fe and Co too low in energy beside many of their compounds, so one that has been made can seem unstable, most of all where that element is among its competing phases.", "r²SCAN can give a metal moments that are too large, or that the real one lacks, and can choose the wrong order."], "caution": "The crystal's structure or ground state is in some doubt; see the notes after the results.", "structure": {"cell": {"a": 2.834, "c": 14.414}, "sites": [["V", "1a", 0, 0, 0], ["Co", "1d", 0.5, 0.5, 0.5], ["Co", "2h", 0.5, 0.5, 0.0985], ["Co", "2h", 0.5, 0.5, 0.3021], ["Al", "2g", 0, 0, 0.2036], ["Al", "2g", 0, 0, 0.4011]], "relaxed_in": "r²SCAN", "starting_structure": "a calculated one from the Alexandria database"}, "values": {"plasma_frequency_eV": 2.5, "rms_fermi_velocity_1e5_m_per_s": 2.3, "resistivity_times_mean_free_path_1e-16_ohm_m2": 21.1, "lowest_plasma_frequency_eV": 1.9, "highest_plasma_frequency_eV": 2.75, "resistivity_times_mean_free_path_along_best_axis_1e-16_ohm_m2": 17.8, "resistivity_times_mean_free_path_along_worst_axis_1e-16_ohm_m2": 33.8}, "ground_state": {"method": "r²SCAN", "program": "dft", "energy_above_hull_meV_per_atom": 39, "magnetic_order": "antiferromagnetic", "kind_of_order_is_decided_in_this_method": false}, "notes_on_the_results": {"notes": ["The plasma frequency is 2.75 eV in the ab plane and 1.90 along c, with a root mean square of 2.50. On their own k-mesh, these sums have 0.52 states per eV and atom at the Fermi level.", "The resistivity times λ is 17.8 × 10⁻¹⁶ Ω m² in the ab plane and 33.8 along c, with a harmonic mean of 21.1.", "The remaining notes are on the crystal's structure and ground state.", "The magnetic order is undecided, since the lowest states are too close to rank with confidence.", "In its magnetic order, a distortion strains the crystal by up to 1.0%, which is averaged out in the structure that is given."]}, "run_times": {"this_property": ["r²SCAN single point with band energies, 19 runs (20 atoms, 392 k-points, spin-polarised): from 38 s (bands at 77 k-points) to 97 s (bands at 320 k-points) on 16 vCPUs (AMD EPYC), summing to 23 min.", "BoltzTraP2, band interpolation and Boltzmann transport, 5 runs (20 atoms, 18 bands): from 3 s (77 irreducible k-points) to 55 s (2,898 irreducible k-points) on 4 vCPUs (AMD EPYC), summing to 75 s.", "Together these used 6.3 vCPU-hours."]}}